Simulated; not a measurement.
{"formula": "AuBS2", "space_group": "C2/c", "property": "quasiparticle band gap", "method": {"name": "G₀W₀ from r²SCAN with the DFT code's correction for the incomplete basis, without phonons or spin–orbit coupling, but for the values that name the coupling", "program": "The DFT code, with the basis correction from", "known_error": "In our one test on a compound of Au, G₀W₀ from r²SCAN with the basis correction and the self-energy's diagonal alone lay 0.20 eV below one measured optical gap (8%), which an exciton can lower. Spin–orbit coupling was included in that test."}, "notes": ["For the gap with spin–orbit coupling, each band edge is moved as the coupling moves it in r²SCAN.", "Excitons absorb light below this gap: by some tens of meV in a covalent semiconductor, by up to several tenths of an eV in an oxide, and by 1 to 4 eV where molecular ions or separate groups, such as NO₂⁻ or VO₄³⁻, hold them.", "Coordinates of k are in the reciprocal axes of the conventional cell."], "values": {"band_gap_eV": 2.77, "gap_type": "indirect", "valence_top_at": "near k = (0.51, 0, 0.07)", "conduction_bottom_at": "zone-boundary point k = (0.5, 0.5, −0.5)", "least_direct_gap_eV": 3.14, "least_direct_gap_at": "near k = (0.47, 0.02, 0.18)", "numerical_error_eV": 0.25, "quasiparticle_weight_at_valence_top": 0.78, "quasiparticle_weight_at_conduction_bottom": 0.8, "gap_between_the_same_states_in_r²SCAN_eV": 1.64, "gap_between_the_same_states_with_bare_exchange_eV": 7.8, "band_gap_with_spin_orbit_eV": 2.69, "least_direct_gap_with_spin_orbit_eV": 3.04}, "structure": {"cell": {"a": 7.129, "b": 9.767, "c": 5.203, "beta": 113.86}, "sites": [["Au", "4e", 0, 0.0742, 0.25], ["B", "4e", 0, 0.4957, 0.25], ["S", "8f", 0.1489, 0.3944, 0.5882]], "relaxed_in": "r²SCAN+rVV10", "starting_structure": "a calculated one from the Alexandria database"}, "ground_state": {"method": "r²SCAN+rVV10", "program": "dft", "energy_above_hull_meV_per_atom": 74, "band_gap_eV": 1.58, "band_gap_with_spin_orbit_eV": 1.51, "magnetic_order": "none"}, "notes_on_the_results": {"notes": ["G₀W₀ starts from r²SCAN without rVV10, whose gap on this structure is 1.64 eV.", "On 32 k-points, with the screening and the empty bands cut off at 100 eV, G₀W₀'s gap is an unconverged 2.35 eV between the final edge states. Extrapolating the mesh, from 16 and 32 points, changes that by −0.01 eV. The DFT code's own correction for the incomplete basis, taken from two further runs on that finer mesh, one without it and one with it and with the program's own choice of bands and screening cutoff, changes it by +0.42 eV. An edge lies between the mesh's points, where the correction is interpolated. The numerical error is about ±0.25 eV, mostly from the basis. The basis's share of that error isn't measured for this crystal, but is taken as 40% of the correction, and at least 0.25 eV.", "The compact d levels of Au converge very slowly with the basis in GW, so where they form a band edge, the gap rests on the DFT code's correction for that basis, and may be off by a few tenths of an eV. Its accuracy isn't established for Au, where the error may be larger.", "As is usual, this G₀W₀ takes only the self-energy's diagonal, and linearises the quasiparticle equation. The weights Z are from the runs without the basis correction.", "The DFT code gives the quasiparticle levels and their correction for the basis, and our own scripts extrapolate them in k-points and interpolate them onto a denser mesh of k-points."]}, "run_times": {"this_property": ["G₀W₀@r²SCAN quasiparticle energies with their ground state, 2 runs (8 atoms, 410 bands, 100 eV screening cutoff): 26 s (32 k-points) and 61 s (16 k-points) on 4 vCPUs (Intel Xeon).", "r²SCAN+rVV10 single point with band energies, 2 runs (8 atoms, 60 k-points): 8 s (bands at 3 k-points) and 9 s (bands at 9 k-points) on 4 vCPUs (Intel Xeon).", "G₀W₀@r²SCAN quasiparticle energies without the basis correction, with their ground state (8 atoms, 32 k-points, 410 bands, 100 eV screening cutoff): 37 s on 4 vCPUs (Intel Xeon).", "G₀W₀@r²SCAN quasiparticle energies with the basis correction, with their ground state (8 atoms, 32 k-points, 247 bands, 101 eV screening cutoff): 35 s on 4 vCPUs (Intel Xeon).", "r²SCAN single point, 2 runs (8 atoms): 7 s (60 k-points) and 12 s (252 k-points) on 4 vCPUs (AMD EPYC).", "r²SCAN single point with band energies, 3 runs (8 atoms, 60 k-points): from 6 s (bands at 15 k-points) to 15 s (bands at 131 k-points) on 4 vCPUs (AMD EPYC), summing to 30 s.", "r²SCAN+SOC single point with band energies (8 atoms, 60 k-points, with a search for the band edges over many further k-points): 8 s on 16 vCPUs (Intel Xeon).", "r²SCAN single point with band energies (8 atoms, 60 k-points, bands at 2 k-points): 12 s on 4 vCPUs (Intel Xeon).", "Together these used 18 vCPU-minutes."]}}